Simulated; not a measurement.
{"formula": "InTa3O9", "space_group": "P2_1/m", "property": "Seebeck coefficient against doping and temperature", "of": {"carriers": "electrons"}, "method": {"name": "Boltzmann equation at a constant relaxation time, on r²SCAN's bands with spin–orbit coupling", "program": "The DFT code and BoltzTraP2 26.3.1", "known_error": "In our only tests with gaps over 1 eV in r²SCAN, on three oxides and TiCoSb, whose gaps reach 2.2 eV, it fell short of all 14 measured coefficients, typically by a third. Our checks add no k-points between the lines that a note describes, so a value can occasionally be off by several times what they show, above all where many bands cross near an edge, as in a supercell."}, "notes": ["Each mass is that of one parabolic band with as many electrons and the same conductivity or Seebeck coefficient.", "The values without an axis are for grains of all orientations side by side. In so low a symmetry the axes are the conductivity's principal ones, which are found anew at each doping and temperature.", "While one sign of carrier conducts, the coefficient depends on how the relaxation time changes with energy, and not on its length. The second set of values has scattering in proportion to the density of states, which in doped crystals missed measurements by more, nearly always falling short, and sometimes had the wrong sign.", "Doping only moves the Fermi level in the static crystal's bands, which is crude at 10²¹ per cm³. Phonon drag and polarons are left out, and whether the crystal can be so doped or so heated isn't calculated.", "The remaining notes are on the crystal's structure and ground state.", "In a wide-gap oxide of Ti, V, Nb, Ta, Mo or W, the gap in r²SCAN is typically 0 to 15% below the measured edge of absorption, by our tests."], "caution": "Some of these results are doubtful; see the notes after them.", "structure": {"cell": {"a": 5.126, "b": 7.393, "c": 8.279, "beta": 91.99}, "sites": [["In", "2e", 0.0268, 0.25, 0.4411], ["Ta", "2a", 0, 0, 0], ["Ta", "4f", 0.474, 0.0078, 0.6964], ["O", "2e", 0.1083, 0.25, 0.9766], ["O", "2e", 0.3244, 0.25, 0.6502], ["O", "2e", 0.3955, 0.25, 0.3177], ["O", "4f", 0.15, 0.5691, 0.7854], ["O", "4f", 0.2552, 0.5527, 0.4718], ["O", "4f", 0.3287, 0.5601, 0.1204]], "relaxed_in": "r²SCAN", "starting_structure": "a calculated one from the Materials Project"}, "values": {"net_doping_per_cm3": [1e+18, 1e+19, 1e+20, 1e+21], "seebeck_coefficient_microvolt_per_K": {"300 K": [-506, -310, -136, -53], "600 K": [-609, -412, -224, -92], "900 K": [-676, -478, -285, -122]}, "seebeck_coefficient_with_scattering_by_density_of_states_microvolt_per_K": {"300 K": [-452, -258, -90, 18], "600 K": [-541, -344, -155, -6], "900 K": [-597, -399, -205, -35]}, "seebeck_coefficient_by_axis_microvolt_per_K": {"best conducting": {"300 K": [-507, -312, -136, -57], "600 K": [-611, -414, -226, -93], "900 K": [-676, -478, -284, -118]}, "second": {"300 K": [-506, -311, -135, -43], "600 K": [-604, -406, -218, -76], "900 K": [-664, -466, -272, -103]}, "third": {"300 K": [-501, -306, -133, -61], "600 K": [-614, -417, -232, -120], "900 K": [-701, -504, -313, -166]}}, "conductivity_over_relaxation_time_1e18_per_ohm_m_s": {"300 K": [0.027, 0.27, 2.5, 19], "600 K": [0.024, 0.23, 2.2, 17], "900 K": [0.019, 0.19, 1.8, 14]}, "conductivity_over_relaxation_time_by_axis_1e18_per_ohm_m_s": {"best conducting": {"300 K": [0.042, 0.41, 4.0, 30], "600 K": [0.037, 0.37, 3.5, 27], "900 K": [0.03, 0.3, 2.9, 22]}, "second": {"300 K": [0.027, 0.27, 2.6, 18], "600 K": [0.023, 0.23, 2.2, 15], "900 K": [0.018, 0.18, 1.7, 12]}, "third": {"300 K": [0.012, 0.12, 1.1, 8.4], "600 K": [0.01, 0.1, 0.99, 8.1], "900 K": [0.009, 0.09, 0.88, 7.6]}}, "fermi_level_above_the_conduction_band_bottom_eV": {"300 K": [-0.09, -0.02, 0.06, 0.25], "600 K": [-0.23, -0.11, 0.02, 0.22], "900 K": [-0.42, -0.24, -0.05, 0.18]}, "conductivity_mass_in_electron_masses": {"300 K": [1.0, 1.1, 1.1, 1.5], "600 K": [1.2, 1.2, 1.3, 1.7], "900 K": [1.5, 1.5, 1.5, 2.0]}, "seebeck_mass_in_electron_masses": {"300 K": [1.1, 1.1, 1.1, 1.8], "600 K": [1.2, 1.2, 1.3, 1.6], "900 K": [1.4, 1.4, 1.4, 1.5]}, "highest_power_factor_over_relaxation_time_1e10_W_per_m_K2_s": {"300 K": 5.2, "600 K": 14, "900 K": 22}, "doping_at_that_power_factor_per_cm3": {"300 K": 1e+21, "600 K": 6e+20, "900 K": 6e+20}, "seebeck_coefficient_at_that_power_factor_microvolt_per_K": {"300 K": -53, "600 K": -111, "900 K": -156}, "with_a_coefficient_of_at_least_100_microvolt_per_K": {"highest_power_factor_over_relaxation_time_1e10_W_per_m_K2_s": {"300 K": 4.7}, "doping_at_that_power_factor_per_cm3": {"300 K": 1e+20}, "seebeck_coefficient_at_that_power_factor_microvolt_per_K": {"300 K": -131}}, "gap_of_these_bands_eV": 3.48}, "ground_state": {"method": "r²SCAN", "program": "dft", "energy_above_hull_meV_per_atom": 55, "magnetic_order": "none"}, "notes_on_the_results": {"notes": ["The bands have a gap of 3.48 eV, against a gap of 3.49 eV without spin–orbit coupling.", "Within 0.3 eV of their bottom, the conduction bands have minima at the zone-boundary point k = (0.5, 0, −0.5) (one valley) and at a point near k = (0, 0.25, 0.5) (2 valleys, 0.26 eV higher). Here k is in the reciprocal axes of the conventional cell. Valleys with a barrier of under 15 meV between them count as one. Where two bands cross, the interpolation can make the crossing look like a valley.", "The sums count the calculated bands' states within 1.2 eV of the band edges, with BoltzTraP2's limit on the Fermi function's argument (fd._FD_XMAX) set to 60. For the second set, our script finds the mean squared velocity at each energy in bins of 0.005 meV, on up to eight randomly shifted k-meshes.", "BoltzTraP2 interpolated the bands from 938 k-points that symmetry leaves distinct, and misses further points near the edges by about 2 meV. The crystal's lattice planes lie up to 8.3 Å apart, so each k-point near a band edge was put on a line of 12 across the zone, at right angles to those planes. As a check, the sums were repeated with lines of half as many, and with a Fourier series that is smoother from one line to the next, each time with other random shifts. That changes the given tables of Seebeck coefficients and conductivities by 3% or less, with a coefficient's size taken as at least 86 μV/K and at most 500.", "The highest power factor is sought among the dopings of 10¹⁷ to 10²¹ per cm³ that give the coefficient the carriers' own sign, and leave the Fermi level within 0.5 eV of the gap. At 300 K it is still rising at one of those limits. At 300 K its coefficient is under 100 μV/K in size, so the carriers' own conduction of heat would leave a poor thermoelectric.", "The remaining notes are on the crystal's structure and ground state.", "Learned potentials relaxed some other structures of this formula and put them higher, and DFT didn't calculate them, so one may still be lower."]}, "run_times": {"this_property": ["r²SCAN+SOC single point with band energies, 4 runs (26 atoms, 36 k-points): from 37 s (bands at 48 k-points) to 70 s (bands at 110 k-points) on 16 vCPUs (AMD EPYC), summing to 3.6 min.", "r²SCAN+SOC single point with band energies, 4 runs (26 atoms, 36 k-points): from 3.2 min (bands at 162 k-points) to 8.1 min (bands at 161 k-points) on 16 vCPUs (Intel Xeon), summing to 21 min.", "BoltzTraP2, band interpolation and Boltzmann transport, 3 runs (26 atoms, 23 bands): from 41 s to 43 s (both of those: 938 irreducible k-points) on 4 vCPUs (AMD EPYC), summing to 2.1 min.", "BoltzTraP2, band interpolation and search for valleys (26 atoms, 23 bands, 297 irreducible k-points): 3 s on 4 vCPUs (AMD EPYC).", "Together these used 6.7 vCPU-hours."]}}